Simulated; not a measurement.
{"formula": "NiCu4Zn5", "space_group": "P4/mmm", "property": "plasma frequency and Fermi velocity", "method": {"name": "r²SCAN", "program": "The DFT code and BoltzTraP2 26.3.1", "known_error": "In our tests on 28 metals, its plasma frequencies missed the measured ones by 13% in the median and were mostly too high, most of all in the magnets Fe and FeSn, at 1.7 and 2.6 times the measured."}, "notes": ["BoltzTraP2 interpolated the bands from 1020 irreducible k-points. The sums over the Fermi surface are at 300 K, without spin–orbit coupling. The plasma frequency is Drude's, unscreened. All electrons are taken to have one mean free path λ, which isn't calculated. Correlations that make electrons heavier are left out."], "structure": {"cell": {"a": 2.836, "c": 15.25}, "sites": [["Ni", "1a", 0, 0, 0], ["Cu", "2g", 0, 0, 0.1959], ["Cu", "2g", 0, 0, 0.3992], ["Zn", "1d", 0.5, 0.5, 0.5], ["Zn", "2h", 0.5, 0.5, 0.0946], ["Zn", "2h", 0.5, 0.5, 0.2976]], "relaxed_in": "r²SCAN", "starting_structure": "a calculated one from the Alexandria database"}, "values": {"plasma_frequency_eV": 7.9, "rms_fermi_velocity_1e5_m_per_s": 9.7, "resistivity_times_mean_free_path_1e-16_ohm_m2": 8.17, "lowest_plasma_frequency_eV": 7.62, "highest_plasma_frequency_eV": 8.03, "resistivity_times_mean_free_path_along_best_axis_1e-16_ohm_m2": 7.63, "resistivity_times_mean_free_path_along_worst_axis_1e-16_ohm_m2": 9.49}, "ground_state": {"method": "r²SCAN", "program": "dft", "energy_above_hull_meV_per_atom": 6, "magnetic_order": "none"}, "notes_on_the_results": {"notes": ["The plasma frequency is 8.03 eV in the ab plane and 7.62 along c, with a root mean square of 7.90. On their own k-mesh, these sums have 0.31 states per eV and atom at the Fermi level.", "The resistivity times λ is 7.63 × 10⁻¹⁶ Ω m² in the ab plane and 9.49 along c, with a harmonic mean of 8.17."]}, "run_times": {"this_property": ["r²SCAN single point with band energies (10 atoms, 392 k-points, bands at 77 k-points): 33 s on 4 vCPUs (Intel Xeon).", "r²SCAN single point with band energies, 6 runs (10 atoms, 392 k-points): from 12 s (bands at 320 k-points) to 33 s (bands at 1,020 k-points) on 16 vCPUs, summing to 1.9 min.", "BoltzTraP2, band interpolation and Boltzmann transport, 4 runs (10 atoms, 8 bands): from 15 s (162 irreducible k-points) to 26 s (1,020 irreducible k-points) on 4 vCPUs (Intel Xeon), summing to 75 s.", "Together these used 37 vCPU-minutes."]}}